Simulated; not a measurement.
{"formula": "Mg6Ga2N", "space_group": "Fm-3m", "property": "surface energy and work function", "of": {"face": "(1 1 1)", "termination": "Mg3Ga, with N at 1.22 Å beneath it as cut"}, "method": {"name": "r²SCAN on a slab", "program": "dft", "known_error": "In our r²SCAN tests, work functions were 0.2 eV too low on average and up to 0.7 (37 faces of 16 crystals), and five elements' mean surface energies within 21% of measurement; compounds' are untested."}, "notes": ["The surface stress is rough: in our test on one face of a metal, it went from 0.8 to 1.9 N/m with the mesh and the thickness.", "The cut breaks 18.8 Mg–Ga (3.03 Å) bonds per nm², for the two new faces together.", "The slab is bare and stoichiometric. A learned potential (PET-OMat) chose its cut and starting positions, from which r²SCAN relaxed it. A reconstruction may have been missed, and no other thickness was tried."], "structure": {"cell": {"a": 8.575}, "sites": [["Mg", "24e", 0.2463, 0, 0], ["Ga", "8c", 0.25, 0.25, 0.25], ["N", "4a", 0, 0, 0]], "relaxed_in": "r²SCAN", "starting_structure": "a guess, made by putting other elements into a known structure and scaling its cell", "slab": {"atoms": 27, "thickness_A": 14.9, "surface_cell": {"a": 6.06, "b": 6.06, "gamma": 120.0}}}, "values": {"surface_energy_J_per_m2": 0.79, "work_function_eV": 3.96, "tensile_surface_stress_averaged_over_directions_N_per_m": 1.2, "outer_atoms_move_out_from_slab_middle_A": {"Mg": -0.01, "Ga": 0.11}}, "ground_state": {"method": "r²SCAN", "program": "dft", "energy_above_hull_meV_per_atom": 56, "magnetic_order": "none"}, "run_times": {"this_property": ["The learned potential PET-OMat, first guess at the structure, which DFT may not use (9 atoms): 7 s on 4 vCPUs (Intel Xeon).", "The learned potential PET-OMat, screening and relaxations of candidate slabs, 3 runs (at most 112 atoms): from 25 s (1 face) to 93 s (7 faces) on 16 vCPUs, summing to 2.8 min.", "r²SCAN relaxation in a fixed cell, 3 runs (cell with vacuum): from 14 s (27 atoms, 36 k-points, 3 steps) to 37 s (36 atoms, 30 k-points, 4 steps) on 16 vCPUs (AMD EPYC), summing to 70 s.", "r²SCAN single point, 3 runs (cell with vacuum): from 13 s (27 atoms, 81 k-points) to 36 s (36 atoms, 63 k-points) on 16 vCPUs (AMD EPYC), summing to 67 s.", "r²SCAN single point, 3 runs (9 atoms): from 41 s (1,134 k-points) to 96 s (1,386 k-points) on 4 vCPUs (AMD EPYC), summing to 3.1 min.", "Together these used 94 vCPU-minutes.", "These runs were for 3 cuts of its faces together."]}}